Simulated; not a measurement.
{"subject": "A step of wet etching: the Si–Ge bond of Si(GeH₃)(OH)₂–GeH₃, attacked in water by F⁻ with NH₄⁺, with 3 further water molecules", "context": "The cluster is a free molecule that stands for one site of SiGe, with no lattice to hold it. The etchant is met in ammonium fluoride. Clusters and etchants are crossed systematically, so this needn't be a workable etch, and one step's rate isn't a film's etch rate.", "cluster_smiles": "O[Si:1](O)([GeH3])[GeH3:2]", "etchant_smiles": "[F-:3].[NH4+]", "numbered_atoms": "1 is the centre, 2 leaves it, and 3 or an atom like it attacks. Protons on N, O, S and halogens are free to move, so the names are of the starting forms.", "total_charge": 0, "method": {"search": "A learned potential (OrbMol-v2), with a correction for the solvent that we fitted to DFT, searched at random for the complexes, intermediates and saddles, with protons passing directly or by way of the other molecules. It kept only paths on which the named etchant breaks the named bond, though a water may bind the centre too, and which leave the cluster's other bonds whole. So an attack by another of the molecules, on another bond or on a capping group may be faster. Most of that search ran on a quicker network that we taught to copy the potential, which then refined the lowest. All structures are closed shells, so no path by way of radicals, or of the solid's own electrons and holes, was searched.", "structures_and_vibrations": "B3LYP-D4 in PySCF, in a C-PCM continuum of water with SMD's radii (but at least 2 Å for metals), then converged the lowest candidates, followed each saddle downhill to both its ends by relaxations in short steps, and gave the vibrations, by differences of its forces. Its basis is def2-SVP on H to F, and def2-TZVP on heavier atoms without the main groups' f functions, with diffuse functions on N, chalcogens and halogens. Every structure, vibration and energy here is from DFT or beyond. ", "energies": "Final energies are single points by PySCF, in the def2-TZVPD basis with density fitting, in SMD's continuum of water at 25 °C, with SMD18's radii for Br and I and at least 2 Å for each metal. Elements past Kr have def2's scalar-relativistic core potentials, and there is no other relativity, no spin–orbit coupling and no counterpoise correction. The second continuum is C-PCM, with 1.2 times the van der Waals radii (1.32 Å for H, and at least 2.4 Å for metals) and no surface tensions. The values in a vacuum are on the same structures. There most ions with two or more negative charges don't bind their last electrons, which only the basis holds in. CCSD(T) is a composite estimate of its basis limit in a vacuum, with ωB97M-V's solvation energy added: Hartree–Fock in quadruple zeta, MP2's correlation extrapolated from triple and quadruple zeta (both by PySCF), and Psi4's DLPNO-CCSD(T) less its local MP2 in triple zeta, with its normal cut-offs, but for a tight one on pairs and looser ones on triples. The bases are jun-cc-pV(n+d)Z for H, B to F and Al to Cl, cc-pwCVnZ for the d block, and aug-cc-pwCVnZ less its highest diffuse shell for the heavier p block, with core potentials from Cu on. The d block's outer cores and the heavier p block's d shells are correlated, and other cores are frozen. On 14 small reactions of ours, the local approximation was 0.014 eV (0.6% of their mean size) from canonical CCSD(T) on average, and at most 0.04 eV (3%), and bound every complex a little too weakly.", "charges_and_bond_orders": "Charges, Wiberg's bond orders (both in intrinsic atomic orbitals) and frontier levels are ωB97M-V's in SMD. Atoms are numbered by their lines in that point's own structure, and angles are in degrees.", "free_energies": "A free energy adds to each method's energy the zero-point and thermal terms of a rigid rotor and harmonic oscillator, with Grimme's free-rotor entropy for soft modes, at 1 mol/L. Each state is the lowest arrangement that was found for it, with no symmetry number or entropy of conformers, so values are for one bond. Changes of conformer and of hydrogen bonds, the moves of protons away from an intermediate's centre or within the reactants' and products' complexes, and a metal's uptake of water are all taken to be fast.", "barriers_and_rates": "The barrier is the largest rise in free energy along the path, from the separate reactants, their complex, or any intermediate that is reached before that rise's top. B3LYP-D4, with estimated thermal terms, judges which minima off the path are so reached. But where such a minimum seemed deep enough to raise the barrier, and its way in lay within about 30 kJ/mol of that top, ωB97M-V at 25 °C settles it for all methods. Every method's barrier is along the path that is lowest by ωB97M-V, which needn't be its own lowest. Rates are Eyring's, with no tunnelling or recrossing. The continuum is that of pure water at 25 °C at every temperature, which is a rough stand-in for a hot or concentrated bath, and its own entropy is counted in the energy. Bringing molecules together costs a gas's entropy here, so a barrier from the separate reactants probably grows too fast with temperature, by roughly 15 kJ/mol in 100 K, and these rates give no reliable activation energy."}, "known_errors": "These calculations missed their check against measurements, in every method. On 31 measured rates of molecules in water, ωB97M-V's barriers are 13 kJ/mol (17%) off on average, which is over a hundredfold in rate. It orders 49 of 53 clearly different pairs of molecules' rates rightly, but its differences are about as far off as the measured ones are large. Against 19 etch rates of Si, Ge and their compounds, each taken as one site's barrier, it's 27 kJ/mol (30%) off, and orders only 16 of 21 clear pairs rightly, so it doesn't predict selectivities. Its 22 activation energies are 30 kJ/mol (51%) too low on average. No molecule tested an oxidation, fluoride's attack on Si, or any bond of Si or Ge but Si–O, and nothing tested HfO₂, ZrO₂, a low-k film or any III–V compound but AlN. For bonds of Ge, ωB97M-V rightly makes SiGe slower than Si in TMAH, but with a barrier 40 kJ/mol (46%) too high. That of Ge in H₂O₂ is 57 (83%) too high, which wrongly makes it slower than Si there, though it really etches far faster. In our own tests, three new searches in place of the one, with an earlier and less thorough way of following them up, moved 102 barriers by 4 kJ/mol (6%) on average, 13 of them by over 10, and by at most 26. Converging and vibrating the structures again in a triple-zeta basis on every atom moved 21 smaller cases' barriers by 1.2 kJ/mol (1.4%) on average, and by at most 4. The forces leave out the grid's response. Adding it, on a finer grid, moved 34 structures' free energies by 0.3 kJ/mol on average (0.4% of a typical barrier), and by at most 3.", "separate_reactants": {"about": "The zero of every level is the cluster alone at 1 mol/L, and the etchant together with its waters at 1 mol/L, each in the continuum. That leaves out the coming together of F⁻ and NH₄⁺ from a dilute bath, whose free energy is −6 kJ/mol by ωB97M-V at 1 mol/L, from three waters round each. The etchant's waters are arranged as in a further search, for forms with fewer hydrogen bonds, whose softer vibrations lower the free energy. ", "cluster": {"centre": "Si2", "centre's_charge": 1.14, "centre's_neighbours": [{"atoms": "Si2–Ge5", "group": "GeH₃, which leaves", "length_ang": 2.399, "bond_order": 0.91, "charge": 0.15}, {"atoms": "Si2–O1", "group": "OH", "length_ang": 1.664, "bond_order": 0.75, "charge": -0.91, "hydrogen_bonds_accepted": 0, "angle_from_the_leaving_atom": 110}, {"atoms": "Si2–O3", "group": "OH", "length_ang": 1.664, "bond_order": 0.75, "charge": -0.91, "hydrogen_bonds_accepted": 0, "angle_from_the_leaving_atom": 110}, {"atoms": "Si2–Ge4", "group": "GeH₃", "length_ang": 2.386, "bond_order": 0.94, "charge": 0.19, "angle_from_the_leaving_atom": 115}], "highest_filled_eV": -9.09, "lowest_empty_eV": 0.843}, "etchant_with_its_waters": {"molecules": "F⁻ + NH₄⁺ + 3 H₂O", "highest_filled_eV": -11.274, "imaginary_modes_counted_as_real_per_cm": ["50i", "33i", "23i", "15i"]}}, "mechanism": "associative: the centre takes a new group, and the bond breaks afterwards", "lowest_path_found": [{"point": "the reactants' complex", "molecules": "Ge₂SiH₈O₂ + F⁻ + NH₄⁺ + 3 H₂O", "free_energy_at_25_C_kJ_per_mol": {"ωB97M-V": 22.0, "PBE0-D3(BJ)": 11.9, "r²SCAN-D4": 11.4, "LC-ωPBE-D3(BJ)": 22.3, "ωB97M-V in C-PCM": 14.1}, "energy_without_thermal_terms_by_ωB97M-V_kJ_per_mol": -57.0, "centre": "Si2", "centre's_charge": 1.12, "centre's_neighbours": [{"atoms": "Si2–Ge5", "group": "GeH₃, which leaves", "length_ang": 2.387, "bond_order": 0.94, "charge": 0.19}, {"atoms": "Si2–O1", "group": "OH", "length_ang": 1.652, "bond_order": 0.78, "charge": -0.93, "hydrogen_bonds_accepted": 0, "angle_from_the_leaving_atom": 107}, {"atoms": "Si2–O3", "group": "OH", "length_ang": 1.662, "bond_order": 0.75, "charge": -0.9, "hydrogen_bonds_accepted": 1, "angle_from_the_leaving_atom": 106}, {"atoms": "Si2–Ge4", "group": "GeH₃", "length_ang": 2.402, "bond_order": 0.91, "charge": 0.14, "angle_from_the_leaving_atom": 115}]}, {"point": "saddle 1", "what": "Between the two ends of its descents, Si2–F6 forms.", "unstable_mode_per_cm": "120i", "that_mode_mostly_changes": ["Si2–F6"], "free_energy_at_25_C_kJ_per_mol": {"ωB97M-V": 47.0, "PBE0-D3(BJ)": 51.6, "r²SCAN-D4": 43.2, "LC-ωPBE-D3(BJ)": 58.5, "ωB97M-V in C-PCM": 36.3}, "energy_without_thermal_terms_by_ωB97M-V_kJ_per_mol": -35.2, "centre": "Si2", "centre's_charge": 1.22, "centre's_neighbours": [{"atoms": "Si2–Ge5", "group": "GeH₃, which leaves", "length_ang": 2.438, "bond_order": 0.83, "charge": 0.08}, {"atoms": "Si2–O1", "group": "OH", "length_ang": 1.678, "bond_order": 0.72, "charge": -0.91, "hydrogen_bonds_accepted": 0, "angle_from_the_leaving_atom": 94}, {"atoms": "Si2–O3", "group": "OH", "length_ang": 1.671, "bond_order": 0.72, "charge": -0.89, "hydrogen_bonds_accepted": 1, "angle_from_the_leaving_atom": 95}, {"atoms": "Si2–Ge4", "group": "GeH₃", "length_ang": 2.399, "bond_order": 0.88, "charge": 0.14, "angle_from_the_leaving_atom": 102}, {"atoms": "Si2–F6", "group": "F", "length_ang": 2.098, "bond_order": 0.23, "charge": -0.65, "hydrogen_bonds_accepted": 2, "angle_from_the_leaving_atom": 176}]}, {"point": "intermediate 1", "what": "an adduct", "molecules": "Ge₂SiH₈O₂F⁻ + NH₄⁺ + 3 H₂O", "free_energy_at_25_C_kJ_per_mol": {"ωB97M-V": 30.2, "PBE0-D3(BJ)": 32.1, "r²SCAN-D4": 28.2, "LC-ωPBE-D3(BJ)": 42.1, "ωB97M-V in C-PCM": 18.9}, "energy_without_thermal_terms_by_ωB97M-V_kJ_per_mol": -52.2, "centre": "Si2", "centre's_charge": 1.28, "centre's_neighbours": [{"atoms": "Si2–Ge5", "group": "GeH₃, which leaves", "length_ang": 2.479, "bond_order": 0.77, "charge": 0.03}, {"atoms": "Si2–O1", "group": "OH", "length_ang": 1.701, "bond_order": 0.68, "charge": -0.87, "hydrogen_bonds_accepted": 1, "angle_from_the_leaving_atom": 90}, {"atoms": "Si2–O3", "group": "OH", "length_ang": 1.701, "bond_order": 0.68, "charge": -0.87, "hydrogen_bonds_accepted": 1, "angle_from_the_leaving_atom": 90}, {"atoms": "Si2–Ge4", "group": "GeH₃", "length_ang": 2.413, "bond_order": 0.86, "charge": 0.12, "angle_from_the_leaving_atom": 98}, {"atoms": "Si2–F6", "group": "F", "length_ang": 1.811, "bond_order": 0.4, "charge": -0.64, "hydrogen_bonds_accepted": 1, "angle_from_the_leaving_atom": 175}]}, {"point": "saddle 2", "what": "Between the two ends of its descents, Si2–Ge5 breaks.", "unstable_mode_per_cm": "84i", "that_mode_mostly_changes": ["Si2–Ge5"], "free_energy_at_25_C_kJ_per_mol": {"ωB97M-V": 42.8, "PBE0-D3(BJ)": 45.1, "r²SCAN-D4": 40.5, "LC-ωPBE-D3(BJ)": 67.1, "ωB97M-V in C-PCM": 32.5}, "energy_without_thermal_terms_by_ωB97M-V_kJ_per_mol": -40.8, "centre": "Si2", "centre's_charge": 1.47, "centre's_neighbours": [{"atoms": "Si2–Ge5", "group": "GeH₃, which leaves", "length_ang": 2.981, "bond_order": 0.36, "charge": -0.26}, {"atoms": "Si2–O1", "group": "OH", "length_ang": 1.679, "bond_order": 0.7, "charge": -0.88, "hydrogen_bonds_accepted": 1, "angle_from_the_leaving_atom": 84}, {"atoms": "Si2–O3", "group": "OH", "length_ang": 1.656, "bond_order": 0.74, "charge": -0.89, "hydrogen_bonds_accepted": 1, "angle_from_the_leaving_atom": 88}, {"atoms": "Si2–Ge4", "group": "GeH₃", "length_ang": 2.38, "bond_order": 0.9, "charge": 0.15, "angle_from_the_leaving_atom": 83}, {"atoms": "Si2–F6", "group": "F", "length_ang": 1.677, "bond_order": 0.52, "charge": -0.64, "hydrogen_bonds_accepted": 0, "angle_from_the_leaving_atom": 177}]}, {"point": "intermediate 2", "what": "an intermediate with the bond broken and a new group on the centre", "molecules": "GeSiH₅O₂F + GeH₃⁻ + NH₄⁺ + 3 H₂O", "free_energy_at_25_C_kJ_per_mol": {"ωB97M-V": 23.0, "PBE0-D3(BJ)": 25.1, "r²SCAN-D4": 18.5, "LC-ωPBE-D3(BJ)": 51.0, "ωB97M-V in C-PCM": 10.1}, "energy_without_thermal_terms_by_ωB97M-V_kJ_per_mol": -53.4, "centre": "Si2", "centre's_charge": 1.6, "centre's_neighbours": [{"atoms": "Si2–Ge5", "group": "GeH₃, which leaves", "length_ang": 4.776, "bond_order": 0, "charge": -0.38}, {"atoms": "Si2–O1", "group": "OH", "length_ang": 1.637, "bond_order": 0.76, "charge": -0.92, "hydrogen_bonds_accepted": 1, "angle_from_the_leaving_atom": 87}, {"atoms": "Si2–O3", "group": "OH", "length_ang": 1.624, "bond_order": 0.82, "charge": -0.93, "hydrogen_bonds_accepted": 0, "angle_from_the_leaving_atom": 73}, {"atoms": "Si2–Ge4", "group": "GeH₃", "length_ang": 2.376, "bond_order": 0.91, "charge": 0.16, "angle_from_the_leaving_atom": 154}, {"atoms": "Si2–F6", "group": "F", "length_ang": 1.629, "bond_order": 0.6, "charge": -0.59, "hydrogen_bonds_accepted": 0, "angle_from_the_leaving_atom": 49}]}, {"point": "saddle 3", "what": "Between the two ends of its descents, H11 moves from O1 to Ge5.", "unstable_mode_per_cm": "1302i", "that_mode_mostly_changes": ["O1–H11", "Ge5–H11"], "free_energy_at_25_C_kJ_per_mol": {"ωB97M-V": 31.2, "PBE0-D3(BJ)": 28.2, "r²SCAN-D4": 14.3, "LC-ωPBE-D3(BJ)": 49.8, "ωB97M-V in C-PCM": 18.8}, "energy_without_thermal_terms_by_ωB97M-V_kJ_per_mol": -35.0, "centre": "Si2", "centre's_charge": 1.6, "centre's_neighbours": [{"atoms": "Si2–Ge5", "group": "GeH₃, which leaves", "length_ang": 4.069, "bond_order": 0, "charge": -0.14}, {"atoms": "Si2–O1", "group": "OH", "length_ang": 1.61, "bond_order": 0.86, "charge": -0.98, "hydrogen_bonds_accepted": 1, "angle_from_the_leaving_atom": 43}, {"atoms": "Si2–O3", "group": "OH", "length_ang": 1.65, "bond_order": 0.73, "charge": -0.92, "hydrogen_bonds_accepted": 1, "angle_from_the_leaving_atom": 99}, {"atoms": "Si2–Ge4", "group": "GeH₃", "length_ang": 2.382, "bond_order": 0.89, "charge": 0.13, "angle_from_the_leaving_atom": 83}, {"atoms": "Si2–F6", "group": "F", "length_ang": 1.632, "bond_order": 0.6, "charge": -0.59, "hydrogen_bonds_accepted": 0, "angle_from_the_leaving_atom": 151}], "other_changing_bonds": [{"atoms": "O1–H11", "length_ang": 1.247, "bond_order": 0.38}, {"atoms": "Ge5–H11", "length_ang": 1.856, "bond_order": 0.54}]}, {"point": "the products' complex", "molecules": "GeSiH₄O₂F⁻ + GeH₄ + NH₄⁺ + 3 H₂O", "free_energy_at_25_C_kJ_per_mol": {"ωB97M-V": -65.1, "PBE0-D3(BJ)": -55.3, "r²SCAN-D4": -67.9, "LC-ωPBE-D3(BJ)": -53.8, "ωB97M-V in C-PCM": -70.1}, "energy_without_thermal_terms_by_ωB97M-V_kJ_per_mol": -135.2, "centre": "Si2", "centre's_charge": 1.59, "centre's_neighbours": [{"atoms": "Si2–Ge5", "group": "GeH₄, which leaves", "length_ang": 4.23, "bond_order": 0, "charge": 0.38}, {"atoms": "Si2–O1", "group": "O", "length_ang": 1.586, "bond_order": 0.98, "charge": -1.07, "hydrogen_bonds_accepted": 2}, {"atoms": "Si2–O3", "group": "OH", "length_ang": 1.646, "bond_order": 0.75, "charge": -0.94, "hydrogen_bonds_accepted": 0}, {"atoms": "Si2–Ge4", "group": "GeH₃", "length_ang": 2.391, "bond_order": 0.87, "charge": 0.1}, {"atoms": "Si2–F6", "group": "F", "length_ang": 1.649, "bond_order": 0.56, "charge": -0.61, "hydrogen_bonds_accepted": 0}]}], "barrier": {"at_25_C_kJ_per_mol": {"ωB97M-V": 47.0, "PBE0-D3(BJ)": 51.6, "r²SCAN-D4": 43.2, "LC-ωPBE-D3(BJ)": 67.1, "ωB97M-V in C-PCM": 36.3}, "range_over_the_methods_kJ_per_mol": 30.8, "that_range_as_percent_of_ωB97M-V's_barrier": 66, "by_ωB97M-V_it_runs": "from the separate reactants to saddle 1", "its_parts_by_ωB97M-V_kJ_per_mol": {"energy_in_a_vacuum": -105.8, "the_continuum": 70.5, "zero_point_energy": 15.5, "thermal_enthalpy": -6.3, "minus_T_times_entropy": 73.0}, "the_same_rise_by_the_structures'_B3LYP-D4_kJ_per_mol": 59.3}, "rates": [{"celsius": 25, "barrier_by_ωB97M-V_kJ_per_mol": 47.0, "log10_of_the_rate_per_second_with_1_mol_per_L_of_etchant_with_its_parts_together": {"ωB97M-V": 4.6, "PBE0-D3(BJ)": 3.8, "r²SCAN-D4": 5.2, "LC-ωPBE-D3(BJ)": 1.0, "ωB97M-V in C-PCM": 6.4}}, {"celsius": 80, "barrier_by_ωB97M-V_kJ_per_mol": 59.6, "log10_of_the_rate_per_second_with_1_mol_per_L_of_etchant_with_its_parts_together": {"ωB97M-V": 4.1, "PBE0-D3(BJ)": 3.4, "r²SCAN-D4": 4.6, "LC-ωPBE-D3(BJ)": 1.0, "ωB97M-V in C-PCM": 5.6}}], "net_reaction": {"about": "That bond's reaction with the neutral reagent, between separate molecules in the continuum with no explicit water, each at 1 mol/L but for water, which is pure. Against eight measured equilibria, ωB97M-V's net reactions are 28 kJ/mol (109%) too favourable for the four in which HF replaces a borate's OH, and 6 (47%) off on average for the rest. Against the NBS tables (Wagman et al., J. Phys. Chem. Ref. Data 11, Suppl. 2, 1982), ωB97M-V in SMD hydrates a lone HF 14 kJ/mol (43%) too weakly, and a water 4 kJ/mol (16%) too strongly, which by itself makes the side with HF too high.", "smiles": "F + O[Si](O)([GeH3])[GeH3] >> O[Si](O)(F)[GeH3] + [GeH4]", "free_energy_at_25_C_kJ_per_mol": {"ωB97M-V": -146.1, "PBE0-D3(BJ)": -128.3, "r²SCAN-D4": -145.7, "LC-ωPBE-D3(BJ)": -135.7, "CCSD(T)": -141.7, "ωB97M-V in C-PCM": -146.4}, "energy_without_thermal_terms_by_ωB97M-V_kJ_per_mol": -138.9}, "starts_in_the_search": 9872, "series": ["Si–GeH₃, with OH or GeH₃ on the centre, in which what changes is the number of GeH₃ groups on the centre", "Si(GeH₃)–GeH₃, with H or OH on the centre, in which what changes is the number of OH groups on the centre", "Si(GeH₃)–GeH₃, with OH or F on the centre, in which what changes is the number of F groups on the centre", "M(OH)₂ with two M′H₃ groups, one of which leaves, in which what changes is the elements M and M′", "Si(GeH₃)(OH)₂–GeH₃ with each etchant"], "structures_ang": {"the separate cluster": ["O -1.335 -1.035 1.150", "Si -0.541 0.064 0.185", "O -1.574 1.255 -0.349", "Ge 1.015 1.164 1.622", "Ge 0.428 -1.064 -1.697", "H -1.884 -1.717 0.731", "H -2.167 1.060 -1.092", "H 0.290 1.842 2.804", "H 2.030 0.153 2.190", "H 1.793 2.245 0.845", "H 1.190 -0.071 -2.600", "H 1.421 -2.152 -1.238", "H -0.665 -1.744 -2.552"], "the reactants' complex": ["O 1.181 -0.184 -0.992", "Si 0.050 1.019 -1.023", "O -1.362 0.568 -0.271", "Ge 0.917 2.959 0.096", "Ge -0.520 1.357 -3.317", "F 0.464 -1.356 2.661", "N -0.035 -3.011 0.676", "O -1.262 0.522 2.365", "O -2.251 -1.980 -0.769", "O 2.469 -0.410 1.342", "H 1.700 -0.290 -0.144", "H -1.361 0.577 0.735", "H -0.095 4.125 0.075", "H 2.218 3.460 -0.570", "H 1.244 2.654 1.576", "H -1.101 0.064 -3.933", "H 0.716 1.763 -4.147", "H -1.578 2.470 -3.468", "H 0.144 -2.357 1.497", "H -0.213 -3.960 1.016", "H -0.857 -2.680 0.119", "H 0.792 -3.028 0.070", "H -0.853 1.341 2.683", "H -0.579 -0.196 2.530", "H -2.002 -1.030 -0.660", "H -2.204 -2.143 -1.723", "H 2.653 0.489 1.655", "H 1.726 -0.744 1.923"], "saddle 1": ["O -1.324 1.394 -1.265", "Si 0.139 1.262 -0.454", "O 0.132 0.575 1.070", "Ge 2.193 1.185 -1.690", "Ge 0.109 3.567 0.340", "F 0.034 -0.705 -1.176", "N -1.950 -2.023 0.103", "O -2.358 -0.029 2.097", "O 0.921 -1.961 1.689", "O 1.719 -2.702 -0.835", "H -1.554 0.595 -1.766", "H 0.431 -0.363 1.194", "H 1.967 0.831 -3.180", "H 2.950 2.538 -1.669", "H 3.170 0.126 -1.124", "H 0.089 4.636 -0.792", "H 1.357 3.938 1.194", "H -1.104 3.937 1.245", "H -1.601 -2.889 0.528", "H -2.239 -1.357 0.856", "H -1.186 -1.574 -0.460", "H -2.752 -2.242 -0.496", "H -1.497 0.353 1.808", "H -3.019 0.647 1.881", "H 1.292 -2.354 0.862", "H 1.667 -1.915 2.306", "H 1.299 -3.507 -1.174", "H 1.112 -1.963 -1.093"], "intermediate 1": ["O -0.214 1.562 -0.073", "Si -1.189 0.320 0.558", "O -0.604 -1.255 0.824", "Ge -3.384 0.886 1.385", "Ge -1.855 -0.320 -1.742", "F -0.563 0.756 2.201", "N 2.827 -0.510 -0.283", "O 1.606 1.335 -2.087", "O 2.144 0.369 2.356", "O 1.042 -2.678 -0.819", "H 0.218 2.112 0.601", "H -0.278 -1.415 1.724", "H -4.510 0.709 0.334", "H -3.797 0.021 2.605", "H -3.472 2.359 1.863", "H -0.718 -0.792 -2.707", "H -2.888 -1.490 -1.807", "H -2.558 0.820 -2.545", "H 3.834 -0.677 -0.368", "H 2.605 -0.174 0.681", "H 2.299 -1.389 -0.477", "H 2.519 0.202 -0.981", "H 0.878 1.449 -1.427", "H 1.206 0.812 -2.800", "H 1.181 0.561 2.380", "H 2.572 1.203 2.603", "H 0.367 -2.211 -0.267", "H 0.731 -2.563 -1.730"], "saddle 2": ["O -0.388 1.925 0.215", "Si -0.082 0.836 1.455", "O 0.929 -0.426 1.098", "Ge -1.474 0.740 3.384", "Ge -2.316 -0.718 0.239", "F 1.139 1.786 2.102", "N 1.520 1.308 -1.908", "O 0.581 -2.531 -0.550", "O -0.082 -0.923 -2.718", "O 3.343 0.082 -0.110", "H -1.177 1.715 -0.306", "H 0.653 -1.196 0.536", "H -0.854 1.348 4.672", "H -1.840 -0.729 3.693", "H -2.794 1.492 3.111", "H -2.326 -2.301 0.347", "H -3.847 -0.474 0.580", "H -2.469 -0.626 -1.351", "H 1.852 1.961 -2.624", "H 0.992 0.525 -2.346", "H 0.884 1.788 -1.246", "H 2.322 0.921 -1.362", "H -0.233 -3.014 -0.339", "H 0.377 -2.064 -1.393", "H -0.996 -0.746 -2.420", "H -0.166 -1.259 -3.624", "H 3.895 0.685 0.409", "H 2.558 -0.105 0.458"], "intermediate 2": ["O -1.094 -1.307 0.202", "Si -1.515 -0.177 1.310", "O -0.235 0.512 2.034", "Ge -3.024 -0.963 2.968", "Ge 0.169 3.096 -1.735", "F -2.286 0.934 0.401", "N 0.119 -0.613 -2.290", "O 1.055 -2.792 0.541", "O 1.831 1.335 0.551", "O 2.521 -0.917 -0.806", "H -0.320 -1.918 0.405", "H 2.482 1.885 1.017", "H -4.296 -1.525 2.306", "H -3.427 0.172 3.929", "H -2.359 -2.087 3.785", "H -0.403 2.133 -2.892", "H 0.661 4.219 -2.760", "H -1.248 3.780 -1.451", "H -0.028 0.379 -2.545", "H 1.099 -0.747 -1.965", "H -0.504 -0.858 -1.495", "H -0.079 -1.212 -3.098", "H 1.702 -2.181 0.108", "H 1.353 -2.873 1.460", "H 0.552 0.825 1.503", "H 1.400 1.945 -0.126", "H 3.454 -0.973 -1.061", "H 2.419 -0.073 -0.297"], "saddle 3": ["O -0.944 1.182 0.511", "Si -0.051 0.722 1.769", "O 1.315 -0.098 1.338", "Ge -1.306 -0.468 3.407", "Ge -2.660 -1.035 -0.812", "F 0.575 2.056 2.471", "N 2.920 1.349 -0.520", "O 0.935 -2.078 -0.381", "O 0.546 -0.707 -2.719", "O 0.428 1.845 -1.698", "H -1.684 0.320 -0.002", "H 0.076 -2.489 -0.192", "H -0.452 -0.821 4.643", "H -1.829 -1.785 2.796", "H -2.524 0.349 3.883", "H -2.584 -1.149 -2.386", "H -2.193 -2.496 -0.429", "H -4.217 -1.192 -0.606", "H 3.541 0.766 -1.091", "H 2.108 1.679 -1.090", "H 3.448 2.149 -0.154", "H 2.528 0.789 0.266", "H 0.796 -1.606 -1.243", "H 1.182 -0.883 0.724", "H -0.351 -0.948 -2.999", "H 0.470 0.236 -2.436", "H -0.140 1.697 -0.892", "H 0.065 2.615 -2.159"], "the products' complex": ["O 0.641 1.464 -0.491", "Si 2.056 0.785 -0.257", "O 2.230 -0.030 1.162", "Ge 2.742 -0.651 -2.042", "Ge -0.522 -2.451 0.623", "F 3.223 1.950 -0.200", "N -1.312 0.371 -1.927", "O -3.290 0.922 0.076", "O 0.381 0.371 3.108", "O -1.092 1.910 1.395", "H -2.148 0.478 -1.315", "H -2.562 1.293 0.635", "H 3.766 0.035 -2.977", "H 3.395 -1.960 -1.545", "H 1.538 -1.053 -2.924", "H -1.498 -3.619 0.385", "H 0.434 -2.813 1.772", "H -1.317 -1.190 0.986", "H -0.473 0.800 -1.409", "H 0.284 -2.197 -0.661", "H -1.140 -0.623 -2.104", "H -1.470 0.847 -2.820", "H -3.581 0.125 0.543", "H 1.559 0.107 1.883", "H -0.244 0.938 2.589", "H -0.094 -0.463 3.245", "H -0.394 1.799 0.666", "H -1.114 2.856 1.605"]}, "run_times": ["search by a learned potential (OrbMol-v2) plus a model of solvation (28 atoms): 713 s on 32 vCPUs (AMD EPYC).", "convergence of saddles, with the descents to their ends, by B3LYP-D4 in C-PCM water, in PySCF, 3 runs (28 atoms): 667 to 947 s each on 8 vCPUs (AMD EPYC, Intel Xeon).", "relaxation of the lowest candidates by B3LYP-D4 in C-PCM water, in PySCF, 4 runs (28 atoms): 406 to 768 s each on 8 vCPUs (AMD EPYC, Intel Xeon).", "vibrations by B3LYP-D4 in C-PCM water, in PySCF, 7 runs (28 atoms): 514 to 759 s each on 32 vCPUs (AMD EPYC, Intel Xeon).", "search by a learned potential (OrbMol-v2) plus a model of solvation, 2 runs (13 to 15 atoms): 92 to 397 s each on 16 vCPUs (AMD EPYC, Intel Xeon).", "relaxation of the lowest candidates by B3LYP-D4 in C-PCM water, in PySCF, 5 runs (2 to 15 atoms): 12 to 197 s each on 4 vCPUs (AMD EPYC, Intel Xeon).", "vibrations by B3LYP-D4 in C-PCM water, in PySCF (13 atoms): 135 s on 16 vCPUs (AMD EPYC).", "vibrations by B3LYP-D4 in C-PCM water, in PySCF, 4 runs (2 to 15 atoms): 7 to 250 s each on 4 vCPUs (AMD EPYC, Intel Xeon).", "search by a learned potential (OrbMol-v2) plus a model of solvation, 3 runs (2 to 10 atoms): 11 to 236 s each on 4 vCPUs (AMD EPYC).", "def2-TZVPD single points in PySCF, in four functionals in SMD water, and in ωB97M-V also in C-PCM and a vacuum, 12 runs (2 to 28 atoms): 11 to 1,514 s each on 4 vCPUs (AMD EPYC, Intel Xeon)."]}